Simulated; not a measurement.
{"formula": "YSeF", "space_group": "P2_1/m", "property": "point defect", "of": {"defect": "Mg on Y's site", "site": ["Y", "2e", 0.5443, 0.25, 0.3726]}, "method": {"name": "HSE06 supercell at one k-point, with the atoms held where r²SCAN left them after a search in PBEsol, and corrected for its size", "program": "VASP 6.6.1, with our DFT code for the band gap and the permittivities, and pydefect 0.10.1 for the correction", "known_error": "Only two deep acceptors' levels were checked, which were 0.06 and 0.13 eV deeper than measured; it binds localised holes less deeply than our study in r²SCAN, by up to 2 eV in the widest gaps."}, "notes": ["Only the nearest neighbours are listed, so longer bonds may be left out.", "The remaining notes are on the crystal's structure and ground state.", "The gap in r²SCAN is typically 20 to 30% too narrow, by our tests."], "caution": "Some of these results are doubtful; see the notes after them.", "structure": {"cell": {"a": 9.982, "b": 4.086, "c": 13.033, "beta": 104.73}, "sites": [["Y", "2e", 0.0389, 0.25, 0.3799], ["Y", "2e", 0.377, 0.25, 0.8864], ["Y", "2e", 0.5443, 0.25, 0.3726], ["Y", "2e", 0.8831, 0.25, 0.8609], ["Se", "2e", 0.1602, 0.25, 0.9885], ["Se", "2e", 0.3289, 0.25, 0.4819], ["Se", "2e", 0.5868, 0.25, 0.7708], ["Se", "2e", 0.7579, 0.25, 0.2642], ["F", "2e", 0.0859, 0.25, 0.2062], ["F", "2e", 0.5503, 0.25, 0.0444], ["F", "2e", 0.9128, 0.25, 0.6935], ["F", "2e", 1.0189, 0.25, 0.5501]], "relaxed_in": "r²SCAN", "starting_structure": "a calculated one from the Materials Project"}, "values": {"host_band_gap_eV": 3.05, "stable_charges": [0, -1], "further_charges_may_be_stable": true, "transition_levels": [{"charges": "0/-1", "above_valence_band_eV": null, "below_conduction_band_eV": null}]}, "ground_state": {"method": "r²SCAN", "program": "our DFT code", "energy_above_hull_meV_per_atom": 12, "magnetic_order": "none"}, "notes_on_the_results": {"notes": ["Charges from +1 to −1 were calculated, in a supercell of 72 atoms whose images lie 10.0 Å apart. There, at one mean-value k-point, away from Γ, VASP relaxed ten defect structures with PBEsol, and then, with r²SCAN, the best at each charge that the defect held. A relaxation stops, often at its first step in the second functional, once it is predicted to gain under 4 meV more in the first or 8 meV in the second, and that gain is counted. One that runs out of steps may have up to 50 meV left. The size correction (after Kumagai and Oba) uses a static permittivity of 12.8 to 13.7 by axis. Of three sites it is on the one that is lowest at a charge of −1, by 0.27 and 0.38 eV in PBEsol. Its other charges were started only there, and on another site its levels may differ. Of the four sites that Y has, only three were calculated.", "VASP then ran HSE06 on two of the defect's structures and on the perfect cell, with the atoms held. Those are the states that were stable in r²SCAN or might become so, and the hybrid hasn't tested any other charge. The valence-band top is the perfect cell's highest level, moved by r²SCAN's step from its k-point to the true top, and the gap of 3.1 eV is HSE06's by our DFT code.", "As the Fermi level rises through the gap, the defect's charge goes from 0 to −1. (0/−1) isn't settled: at a charge of 0, the study in r²SCAN, with self-interaction taken out, traps its hole, and the hybrid binds it less than that study does, and by under 0.6 eV if at all, on a structure from that study. It isn't known whether the defect can turn positive.", "Counting from the valence-band top, the study from r²SCAN's energies, in the same gap, has (0/−1) at 0.38 eV. That study's energy at a charge of 0 isn't plain r²SCAN's, whose self-interaction tends to spread a carrier. The trapped hole's energy is taken from its orbital, as calculated in the same structure without that carrier.", "At a charge of −1, it has 6 Se at 2.75 to 2.81 Å, where Y had 6 Se at 2.85 Å.", "With self-interaction taken out, the study in r²SCAN traps a hole 0.38 eV from the valence-band top, at a charge of 0. Methods can differ by half an eV or more on such a carrier, even on one structure.", "These further numbers aren't settled. A state at a charge of 0 isn't counted, since a carrier is bound less than in r²SCAN with its self-interaction taken out. If it is counted, then by HSE06's own states, at 0 and −1, (0/−1) lies 0.08 eV above the valence-band top.", "No starting structure put a second hole into the first one's distortion, so a state with two may lie lower than any here, which would deepen its level or add one.", "HSE06 often makes so wide a gap too narrow, by a few tenths of an eV or, in the widest, by over 2 eV, so levels may lie further from one edge or both than is given, and one just inside the true gap may be missed."]}, "run_times": {"this_property": ["Our DFT code, r²SCAN single point (24 atoms, 18 k-points): 19 s on 4 vCPUs (AMD EPYC).", "Our DFT code, HSE06 single point with band energies (24 atoms, 18 k-points, bands at 2 k-points): 4.5 min on 16 vCPUs (AMD EPYC).", "Our DFT code, r²SCAN single point with band energies (24 atoms, 36 k-points, bands at 4 k-points): 11 s on 16 vCPUs (AMD EPYC).", "Our DFT code, r²SCAN DFPT Γ-point phonons, permittivity and Born charges with their ground state (24 atoms, 36 k-points, further k-points of its own for the field's response): 3.0 min on 16 vCPUs (AMD EPYC).", "pydefect, finite-size charge corrections, 16 runs: 2 to 4 s each on 4 vCPUs, summing to 38 s.", "Its runs, timed or not, include those on the perfect crystal, and the semilocal search for the defect's structures."]}}